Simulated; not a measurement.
{"formula": "CaMg2P2", "space_group": "P-3m1", "property": "Seebeck coefficient against doping and temperature", "of": {"carriers": "electrons"}, "method": {"name": "Boltzmann equation at a constant relaxation time, on HSE06's bands with spin–orbit coupling, as our own script fitted them to its levels and r²SCAN's", "program": "The DFT code and BoltzTraP2 26.3.1", "known_error": "In our only tests with gaps over 1 eV in r²SCAN, on three oxides and TiCoSb, whose gaps reach 2.2 eV, it fell short of all 14 measured coefficients, typically by a third."}, "notes": ["BoltzTraP2 interpolated the bands from 288 k-points that symmetry leaves distinct, and misses further points near the edges by about 1 meV.", "Each mass is that of one parabolic band with as many electrons and the same conductivity or Seebeck coefficient.", "The values without an axis are for grains of all orientations side by side.", "While one sign of carrier conducts, the coefficient depends on how the relaxation time changes with energy, and not on its length. The second set of values has scattering in proportion to the density of states, which in doped crystals missed measurements by more, nearly always falling short, and sometimes had the wrong sign.", "The highest power factor is sought among the dopings of 10¹⁷ to 10²¹ per cm³ that give the coefficient the carriers' own sign, and leave the Fermi level within 0.5 eV of the gap.", "Doping only moves the Fermi level in the static crystal's bands, which is crude at 10²¹ per cm³. Phonon drag and polarons are left out, and whether the crystal can be so doped or so heated isn't calculated.", "The remaining notes are on the crystal's structure and ground state.", "The gap in r²SCAN is typically 20 to 30% too narrow, by our tests."], "structure": {"cell": {"a": 4.231, "c": 6.948}, "sites": [["Ca", "1a", 0, 0, 0], ["Mg", "2d", "1/3", "2/3", 0.3651], ["P", "2d", "1/3", "2/3", 0.7463]], "relaxed_in": "r²SCAN", "starting_structure": "a calculated one, made by putting other elements into a structure from the Materials Project or the Crystallography Open Database and relaxing it with the learned potential PET-OMat"}, "values": {"net_doping_per_cm3": [1e+18, 1e+19, 1e+20, 1e+21], "seebeck_coefficient_microvolt_per_K": {"300 K": [-545, -348, -164, -41], "600 K": [-632, -434, -240, -78], "900 K": [-680, -482, -286, -108]}, "seebeck_coefficient_with_scattering_by_density_of_states_microvolt_per_K": {"300 K": [-497, -302, -128, -29], "600 K": [-590, -393, -204, -57], "900 K": [-642, -444, -250, -83]}, "seebeck_coefficient_by_axis_microvolt_per_K": {"a": {"300 K": [-545, -348, -162, -39], "600 K": [-629, -431, -237, -76], "900 K": [-677, -479, -283, -107]}, "c": {"300 K": [-557, -361, -179, -56], "600 K": [-658, -461, -267, -97], "900 K": [-708, -510, -313, -123]}}, "conductivity_over_relaxation_time_1e18_per_ohm_m_s": {"300 K": [0.07, 0.7, 6.9, 65], "600 K": [0.068, 0.68, 6.8, 64], "900 K": [0.066, 0.66, 6.6, 63]}, "conductivity_over_relaxation_time_by_axis_1e18_per_ohm_m_s": {"a": {"300 K": [0.098, 0.98, 9.7, 87], "600 K": [0.094, 0.94, 9.3, 86], "900 K": [0.091, 0.91, 9.0, 84]}, "c": {"300 K": [0.013, 0.14, 1.4, 20], "600 K": [0.015, 0.15, 1.6, 20], "900 K": [0.017, 0.17, 1.8, 21]}}, "fermi_level_above_the_conduction_band_bottom_eV": {"300 K": [-0.1, -0.04, 0.04, 0.24], "600 K": [-0.25, -0.13, 0.0, 0.23], "900 K": [-0.43, -0.25, -0.06, 0.22]}, "conductivity_mass_in_electron_masses": {"300 K": [0.4, 0.4, 0.41, 0.43], "600 K": [0.41, 0.41, 0.42, 0.44], "900 K": [0.42, 0.42, 0.43, 0.45]}, "seebeck_mass_in_electron_masses": {"300 K": [1.5, 1.5, 1.5, 1.4], "600 K": [1.5, 1.5, 1.4, 1.4], "900 K": [1.4, 1.4, 1.4, 1.3]}, "highest_power_factor_over_relaxation_time_1e10_W_per_m_K2_s": {"300 K": 19, "600 K": 48, "900 K": 80}, "doping_at_that_power_factor_per_cm3": {"300 K": 1e+20, "600 K": 3e+20, "900 K": 5e+20}, "seebeck_coefficient_at_that_power_factor_microvolt_per_K": {"300 K": -136, "600 K": -145, "900 K": -151}, "gap_of_these_bands_eV": 2.09}, "ground_state": {"method": "r²SCAN", "program": "dft", "energy_above_hull_meV_per_atom": 0, "magnetic_order": "none"}, "notes_on_the_results": {"notes": ["The bands are r²SCAN's, corrected by a fit to HSE06's own levels at 60 k-points. Near the edges the fit misses a point that is left out of it by about 3 meV, on average.", "The bands have a gap of 2.09 eV, against a gap of 1.76 eV in r²SCAN with spin–orbit coupling.", "Within 0.3 eV of their bottom, the conduction bands have minima at M (3 valleys). Valleys with a barrier of under 15 meV between them count as one."]}, "run_times": {"this_property": ["r²SCAN+SOC single point with band energies, 3 runs (5 atoms, 144 k-points): from 9 s (bands at 56 k-points) to 22 s (bands at 123 k-points) on 16 vCPUs (Intel Xeon), summing to 43 s.", "r²SCAN+SOC single point with band energies, 2 runs (5 atoms, 144 k-points): 12 s (bands at 4 k-points) and 14 s (bands at 12 k-points) on 4 vCPUs (Intel Xeon).", "Gaussian-process model of a hybrid's correction to the bands, 3 runs: 1 to 2 s each on 4 vCPUs (AMD EPYC), summing to 5 s.", "HSE06+SOC single point with band energies, 2 runs (5 atoms, 75 k-points, light settings): 55 s (bands at 20 k-points) and 65 s (bands at 28 k-points) on 16 vCPUs (Intel Xeon).", "BoltzTraP2, band interpolation and Boltzmann transport (5 atoms, 7 bands, 288 irreducible k-points): 8 s on 4 vCPUs (AMD EPYC).", "BoltzTraP2, band interpolation and search for valleys (5 atoms, 7 bands, 288 irreducible k-points): 6 s on 4 vCPUs (AMD EPYC).", "Together these used 46 vCPU-minutes."]}}